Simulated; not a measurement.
{"formula": "C19H31ClN2O", "space_group": "P1", "property": "orbital make-up of the electronic states", "method": {"name": "r²SCAN+rVV10, with Löwdin's projections of the states", "program": "our DFT code", "known_error": "In our tests on 61 crystals, our DFT code and VASP agreed within 0.05 eV on a centre and 1 point on a share nine times in ten, but another choice of orbitals often changes a share by 10 to 60% of itself, and typically moves a centre by 0.1 eV, or by 0.3 for an early metal's d and 0.7 for a metal's p."}, "notes": ["Our DFT code projects the states on free atoms' orbitals, made orthogonal by Löwdin's method, and our own script averages over energy, so counts and shares are approximate.", "A shell's centre is the mean energy of the middle 80% of its filled states, over all its element's atoms, and its marks are the means around their 10% and 90% points. Its count includes its share of the bonds, so a formally empty shell has one too.", "Energies are from the valence-band top, and states are counted down to −12 eV. A shell may have gaps between its marks, so its centre is a mean and needn't be a level. Weight in a distant band can pull a mark far out, and the centre too.", "The shares of the highest filled and the lowest empty state are means over any states that are degenerate with them. Those within 0.3 eV can differ, since a flatter band nearby can outweigh that state.", "The rest of the states lies in shells that aren't named, such as most elements' outer s, or in no orbital, as between the atoms.", "The remaining notes are on the crystal's structure and ground state.", "In a crystal of molecules, the gap in r²SCAN+rVV10 was typically 35 to 45% narrower than by G₀W₀ in our tests."], "caution": "Some of these results are doubtful; see the notes after them.", "values": {"filled_shells": {"C 2p": {"electrons_per_atom": 2.9, "centre_eV": -4.34, "lower_mark_eV": -8.5, "upper_mark_eV": -1.3}, "H 1s": {"electrons_per_atom": 0.7, "centre_eV": -4.77, "lower_mark_eV": -9.5, "upper_mark_eV": -1.9}, "O 2p": {"electrons_per_atom": 4.7, "centre_eV": -2.32, "lower_mark_eV": -6.0, "upper_mark_eV": 0.0}, "N 2p": {"electrons_per_atom": 3.5, "centre_eV": -5.78, "lower_mark_eV": -10.1, "upper_mark_eV": -0.4}, "Cl 3p": {"electrons_per_atom": 5.7, "centre_eV": -0.48, "lower_mark_eV": -1.4, "upper_mark_eV": -0.2}}, "shares_within_0.3_eV_of_the_valence_band_top_percent": {"O 2p": 41, "Cl 3p": 24, "N 2p": 16, "C 2p": 14, "H 1s": 3, "the rest": 2}, "shares_within_0.3_eV_of_the_conduction_band_bottom_percent": {"C 2p": 88, "H 1s": 3, "N 2p": 1, "the rest": 8}, "shares_of_the_highest_filled_state_percent": {"O 2p": 49, "Cl 3p": 23, "C 2p": 14, "N 2p": 11, "H 1s": 2, "the rest": 2}, "shares_of_the_lowest_empty_state_percent": {"C 2p": 84, "H 1s": 5, "N 2p": 1, "the rest": 10}}, "structure": {"cell": {"a": 7.173, "b": 7.176, "c": 9.733, "alpha": 102.44, "beta": 95.29, "gamma": 110.61}, "sites": [["C", "1a", 0, 0, 0], ["C", "1a", 0.0054, 0.4328, 0.2394], ["C", "1a", 0.0811, 0.3316, 0.4657], ["C", "1a", 0.1756, 0.5405, 0.168], ["C", "1a", 0.2785, 0.5222, 0.5251], ["C", "1a", 0.2817, 0.7298, 0.5094], ["C", "1a", 0.3793, 0.6631, 0.2704], ["C", "1a", 0.5161, 0.3695, 0.9314], ["C", "1a", 0.6132, 0.8955, 0.8476], ["C", "1a", 0.65, 0.9535, 0.9963], ["C", "1a", 0.7137, 0.3624, 0.7295], ["C", "1a", 0.7245, 0.415, 0.8906], ["C", "1a", 0.7701, 0.8908, 0.7749], ["C", "1a", 0.843, 0.0057, 0.0738], ["C", "1a", 0.871, 0.059, 0.2353], ["C", "1a", 0.8957, 0.347, 0.5231], ["C", "1a", 0.9096, 0.893, 0.2939], ["C", "1a", 0.919, 0.3932, 0.6856], ["C", "1a", 0.9636, 0.9439, 0.851], ["H", "1a", 0.0253, 0.5522, 0.7353], ["H", "1a", 0.0621, 0.8991, 0.2855], ["H", "1a", 0.0849, 0.9393, 0.7934], ["H", "1a", 0.1126, 0.2051, 0.4942], ["H", "1a", 0.1513, 0.0401, 0.0587], ["H", "1a", 0.1282, 0.6451, 0.1202], ["H", "1a", 0.1752, 0.2539, 0.2765], ["H", "1a", 0.1948, 0.4289, 0.08], ["H", "1a", 0.3069, 0.5391, 0.6401], ["H", "1a", 0.3672, 0.9373, 0.3927], ["H", "1a", 0.401, 0.4868, 0.4819], ["H", "1a", 0.448, 0.5586, 0.2967], ["H", "1a", 0.4165, 0.2083, 0.8816], ["H", "1a", 0.4815, 0.7616, 0.216], ["H", "1a", 0.4448, 0.4666, 0.8949], ["H", "1a", 0.4635, 0.8611, 0.7893], ["H", "1a", 0.5238, 0.3956, 0.047], ["H", "1a", 0.5296, 0.9652, 0.0533], ["H", "1a", 0.6093, 0.2015, 0.682], ["H", "1a", 0.6475, 0.4571, 0.6838], ["H", "1a", 0.7344, 0.0784, 0.2647], ["H", "1a", 0.7428, 0.8479, 0.6586], ["H", "1a", 0.7986, 0.3253, 0.9347], ["H", "1a", 0.7665, 0.2011, 0.4769], ["H", "1a", 0.8207, 0.5783, 0.9375], ["H", "1a", 0.8015, 0.7427, 0.2293], ["H", "1a", 0.8532, 0.4641, 0.4885], ["H", "1a", 0.8625, 0.3577, 0.1639], ["H", "1a", 0.8907, 0.9059, 0.4052], ["H", "1a", 0.9813, 0.2912, 0.7252], ["H", "1a", 0.9839, 0.5432, 0.3259], ["O", "1a", 0.2232, 0.8377, 0.5975], ["N", "1a", 0.0415, 0.2704, 0.3019], ["N", "1a", 0.3625, 0.7959, 0.4002], ["Cl", "1a", 0.4375, 0.1927, 0.2785]], "relaxed_in": "r²SCAN+rVV10", "starting_structure": "a measured one from the Crystallography Open Database"}, "ground_state": {"method": "r²SCAN+rVV10", "program": "our DFT code", "energy_above_hull_meV_per_atom": 109, "magnetic_order": "none"}, "notes_on_the_results": {"notes": ["What a shell has below the lowest energy that is counted, as in the 2s bands of N, O and F, is left out, so its count can be short. That limit may run through a band here, so the marks and centres of N 2p may depend on it."]}, "run_times": {"this_property": ["Our DFT code, r²SCAN+rVV10 single point with density of states (54 atoms, 48 k-points, 486-point k-mesh for the density of states): 3.5 min on 16 vCPUs (AMD EPYC)."]}}